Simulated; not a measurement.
{"formula": "C16H13ClFN3O2S", "space_group": "P-1", "property": "relaxed structure and formation energy", "method": {"name": "r²SCAN+rVV10", "program": "dft", "known_error": "On molecular and organic crystals with hydrogen in our tests, none with a Hubbard U, it put 14 formation energies 0.1 eV per atom below their measured enthalpies, and made volumes 5% too small, on average. Its competing phases and elements may have used any of our builds. Put on one zero, their energies agreed within 0.13 meV per atom in nine of ten, but about one magnetic run in fifty ended in another state."}, "notes": ["The hull is built from a list of measured and predicted phases of these elements, in the same method. Most of those were relaxed by a learned potential and then loosely by DFT, which in a few left the potential's cell as it was.", "The formation energy leaves out zero-point energy, which matters with so much hydrogen.", "The cohesive energy is relative to free atoms, and not to free molecules.", "An organic compound can lie far above the hull and still keep, since its bonds change only over high barriers.", "The groups are judged by their atoms' distances, and leave out bonds to metals.", "A label such as C1 counts that element's sites, in the structure's order.", "Our list of phases has no other structure of this formula, so none was compared."], "caution": "Some of these results are doubtful; see the notes after them.", "values": {"formation_energy_eV_per_atom": -0.119, "energy_above_hull_meV_per_atom": 350, "cohesive_energy_eV_per_atom": 4.96, "band_gap_eV": 1.96, "gap_is_direct": true, "least_direct_gap_eV": 1.96, "density_g_per_cm3": 1.59, "volume_Å3_per_atom": 10.32, "magnetic_order": "none", "covalent_groups_of_non_metals_per_formula_unit": {"C16H13ClFN3O2S": 1}, "dimensions_of_bonding": 0, "is_polar": false, "nearest_neighbours_Å": {"C–H": 1.08, "C–N": 1.29, "C–F": 1.35, "C–C": 1.38, "O–S": 1.43, "C–Cl": 1.78}, "neighbours": {"C1": "3 H (1 at 1.08 and 2 at 1.09 Å) and 1 N at 1.46 Å", "C2, C3, C4, C5, C12, C13, C15 and C16": "1 H at 1.08 to 1.09 Å and 2 C at 1.38 to 1.40 Å (C–C–C 118 to 121°)", "C6 and C11": "3 C at 1.40 to 1.46 Å", "C7 and C9": "2 C at 1.40 to 1.51 Å and 1 N at 1.30 to 1.41 Å", "C8": "1 H at 1.09 Å, 1 C at 1.51 Å, 1 Cl at 1.78 Å and 1 S at 1.78 Å", "C10": "1 H at 1.09 Å, 1 N at 1.29 Å and 1 C at 1.45 Å (N–C–C 122°)", "C14": "1 F at 1.35 Å and 2 C at 1.38 Å", "H1, H2, H3, H4, H5, H6, H7, H8, H9, H10, H11, H12 and H13": "1 C at 1.08 to 1.09 Å", "O1 and O2": "1 S at 1.43 to 1.44 Å", "N1": "2 C at 1.41 and 1.46 Å (121° apart) and 1 S at 1.63 Å", "N2 and N3": "1 C at 1.29 to 1.30 Å and 1 N at 1.37 Å (C–N–N 112 to 115°)", "S": "2 O at 1.43 and 1.44 Å (119° apart), 1 N at 1.63 Å and 1 C at 1.78 Å", "Cl": "1 C at 1.78 Å", "F": "1 C at 1.35 Å"}, "lowest_mixture_of_other_formulas": [{"formula": "C", "share_of_atoms": 0.432}, {"formula": "NH4Cl", "space_group": "P-43m", "share_of_atoms": 0.162, "formation_energy_eV_per_atom": -0.706, "structure_is_from": "the Materials Project"}, {"formula": "NH4F", "space_group": "P-43m", "share_of_atoms": 0.162, "formation_energy_eV_per_atom": -0.962, "structure_is_from": "our own calculations"}, {"formula": "(NH4)2SO4", "space_group": "Pna2_1", "share_of_atoms": 0.152, "formation_energy_eV_per_atom": -0.92, "structure_is_from": "the Materials Project"}, {"formula": "(NH4)2S5", "space_group": "P2_1/c", "share_of_atoms": 0.051, "formation_energy_eV_per_atom": -0.3, "structure_is_from": "the Materials Project"}, {"formula": "H2O", "space_group": "R-3", "share_of_atoms": 0.041, "formation_energy_eV_per_atom": -1.067, "structure_is_from": "the Materials Project"}], "energy_above_that_mixture_meV_per_atom": 350}, "structure": {"cell": {"a": 6.786, "b": 8.694, "c": 13.09, "alpha": 96.96, "beta": 88.46, "gamma": 95.11}, "sites": [["C", "2i", 0.1694, 0.3308, 0.0025], ["C", "2i", 0.1562, 0.0096, 0.3025], ["C", "2i", 0.1573, 0.9744, 0.1958], ["C", "2i", 0.1849, 0.1626, 0.3454], ["C", "2i", 0.1864, 0.0914, 0.1329], ["C", "2i", 0.2141, 0.2845, 0.2838], ["C", "2i", 0.2148, 0.2466, 0.1756], ["C", "2i", 0.2234, 0.5742, 0.2673], ["C", "2i", 0.237, 0.4447, 0.3328], ["C", "2i", 0.288, 0.6498, 0.5678], ["C", "2i", 0.3055, 0.8039, 0.6247], ["C", "2i", 0.313, 0.8155, 0.7322], ["C", "2i", 0.3167, 0.9394, 0.5758], ["C", "2i", 0.3324, 0.9616, 0.787], ["C", "2i", 0.3374, 0.0842, 0.6334], ["C", "2i", 0.3455, 0.0968, 0.7404], ["H", "2i", 0.0154, 0.2824, 0.0041], ["H", "2i", 0.1281, 0.9177, 0.3515], ["H", "2i", 0.179, 0.4398, 0.9694], ["H", "2i", 0.1363, 0.8549, 0.1608], ["H", "2i", 0.1809, 0.1933, 0.428], ["H", "2i", 0.1904, 0.062, 0.0503], ["H", "2i", 0.26, 0.2506, 0.956], ["H", "2i", 0.2857, 0.55, 0.6112], ["H", "2i", 0.3056, 0.7127, 0.7719], ["H", "2i", 0.2893, 0.6842, 0.3058], ["H", "2i", 0.3117, 0.9291, 0.4928], ["H", "2i", 0.3481, 0.1891, 0.5955], ["H", "2i", 0.3599, 0.2088, 0.7868], ["O", "2i", 0.3331, 0.6362, 0.0771], ["O", "2i", 0.4465, 0.4893, 0.8163], ["N", "2i", 0.2403, 0.3618, 0.1082], ["N", "2i", 0.2622, 0.4735, 0.4313], ["N", "2i", 0.2748, 0.6284, 0.4689], ["S", "2i", 0.3574, 0.5289, 0.1499], ["Cl", "2i", 0.0293, 0.4065, 0.7582], ["F", "2i", 0.3388, 0.9731, 0.8906]], "relaxed_in": "r²SCAN+rVV10", "before_relaxation": {"source": "a measured one from the Crystallography Open Database", "space_group": "P-1", "cell": {"a": 7.007, "b": 8.94, "c": 13.344, "alpha": 98.18, "beta": 90.51, "gamma": 98.39}, "sites": [["C", "2i", 0.164, 0.3267, 0.0094], ["C", "2i", 0.1839, 0.0143, 0.2968], ["C", "2i", 0.1917, 0.9785, 0.1934], ["C", "2i", 0.202, 0.1641, 0.3404], ["C", "2i", 0.2157, 0.0918, 0.134], ["C", "2i", 0.2272, 0.2833, 0.2815], ["C", "2i", 0.2322, 0.2442, 0.1761], ["C", "2i", 0.2362, 0.5683, 0.2675], ["C", "2i", 0.2431, 0.4426, 0.3326], ["C", "2i", 0.28, 0.6472, 0.5641], ["C", "2i", 0.2926, 0.7996, 0.6232], ["C", "2i", 0.2939, 0.8134, 0.728], ["C", "2i", 0.3029, 0.9312, 0.5773], ["C", "2i", 0.3044, 0.9569, 0.7816], ["C", "2i", 0.3139, 0.0733, 0.6347], ["C", "2i", 0.3143, 0.0861, 0.7388], ["H", "2i", 0.0314, 0.2823, 0.013], ["H", "2i", 0.1663, 0.9369, 0.337], ["H", "2i", 0.1706, 0.4205, 0.9816], ["H", "2i", 0.1806, 0.8769, 0.1638], ["H", "2i", 0.1975, 0.1873, 0.4105], ["H", "2i", 0.2211, 0.0663, 0.0641], ["H", "2i", 0.2312, 0.257, 0.967], ["H", "2i", 0.2759, 0.563, 0.5981], ["H", "2i", 0.2877, 0.7279, 0.7609], ["H", "2i", 0.2971, 0.666, 0.3051], ["H", "2i", 0.3024, 0.9229, 0.507], ["H", "2i", 0.3211, 0.1603, 0.6033], ["H", "2i", 0.3211, 0.181, 0.7787], ["O", "2i", 0.3416, 0.6283, 0.0858], ["O", "2i", 0.4462, 0.4837, 0.8066], ["N", "2i", 0.2533, 0.3575, 0.111], ["N", "2i", 0.2629, 0.4708, 0.4293], ["N", "2i", 0.2744, 0.6263, 0.4676], ["S", "2i", 0.3651, 0.5256, 0.1559], ["Cl", "2i", 0.0075, 0.4193, 0.7627], ["F", "2i", 0.3027, 0.9684, 0.8847]]}}, "measured": ["Measured at an unlisted temperature: a = 7.007 Å, b = 8.940 Å, c = 13.344 Å, α = 98.18°, β = 90.51° and γ = 98.39° (Shafiq et al., Acta Crystallographica E, 2012; COD 2235033). The relaxed volume is 6.7% smaller. In the measured cell, the relaxed fractional coordinates put every atom but H within 0.26 Å of its measured place, and every H within 0.37 Å. A measured place of H is often rough, above all where it was found with X-rays, which hardly see H and put it too near the atom that it is bonded to."], "notes_on_the_results": {"notes": ["DFT reaches this structure both by itself and after a learned potential has taken the relaxation's first steps. No distortion of lower symmetry was looked for, except any that an order of spins or orbitals brings, so the crystal may be unstable against one.", "Its volume ends 7% smaller than in the measured structure from which it began. The calculation leaves out thermal and zero-point expansion.", "The strongest bonds, judged by their lengths, form separate C₁₆H₁₃O₂N₃SClF groups, and the shortest contact between those is H–H at 2.25 Å. Between atoms other than H it is O–Cl at 2.96 Å.", "The formation energy is relative to graphite, H₂ molecules, O₂ molecules, N₂ molecules, orthorhombic S₈, Cl₂ molecules and F₂ molecules.", "The NH₄F in the mixture lies 11 meV per atom below a measured form, which is in space group P6_3mc (COD 2107259).", "No moments survive from a start with parallel spins.", "The band gap is direct, at Γ. The valence bands are as high at the zone-boundary point k = (0, 0.5, −0.5), to within 0.01 eV. The conduction bands are as low at the zone-boundary point k = (0, 0, 0.5), to within 0.01 eV. Here k is in the reciprocal axes of the conventional cell.", "In our tests on crystals of molecules, so narrow a gap in r²SCAN+rVV10 was typically 25 to 40% narrower than HSE06's, which may itself be too narrow."]}, "run_times": {"relaxation_and_ground_state": ["The learned potential PET-MAD, first guess at the structure, which DFT may not use (74 atoms): 34 s on 4 vCPUs (Intel Xeon).", "r²SCAN+rVV10 single point, 2 runs (74 atoms, 18 k-points, spin-polarised): 39 to 45 s each on 16 vCPUs (Intel Xeon).", "r²SCAN+rVV10 relaxation, 5 runs (74 atoms): from 23 s (18 k-points, 2 steps) to 2.0 min (18 k-points, 18 steps) on 16 vCPUs (Intel Xeon), summing to 4.8 min.", "r²SCAN+rVV10 single point with band energies, 2 runs (74 atoms, 18 k-points): 44 s (bands at 38 k-points) and 55 s (bands at 64 k-points) on 16 vCPUs (Intel Xeon).", "Together these used 2.1 vCPU-hours."]}}